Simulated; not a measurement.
{"formula": "Sc3MgPt2", "space_group": "P4/mmm", "property": "Bader charges", "method": {"name": "r²SCAN, with Bader's analysis of the density", "program": "our DFT code", "known_error": "In our tests on over 100 crystals, our DFT code's and VASP's mean charges of an element differed by 0.01 e in the median, and by about 0.3 e at most, in perchlorates, where our DFT code's match a calculation with all the electrons."}, "notes": ["Sites are numbered by element in the order of the structure's list, and are given only where an element's atoms differ by 0.05 e or more.", "A Bader charge is not an oxidation state: in a salt it's usually smaller, and in an alloy it also counts how the atoms share the space.", "Our own script averages the atoms' charges, and gives any maximum of the density on a bond between two like atoms of a non-metal or metalloid to those atoms.", "Electrons between the atoms, as in an electride, count as an atom's unless the density has a maximum there.", "The values leave out spin–orbit coupling."], "caution": "Some of these results are doubtful; see the notes after them.", "values": {"mean_charges_e": {"Sc": 1.5, "Mg": null, "Pt": -2.14}, "charges_of_unlike_sites_e": {"Sc1": 1.68, "Sc2": 1.42}, "mean_basin_volumes_Å3": {"Sc": 11.9, "Mg": 18.1, "Pt": 29.2}, "electrons_outside_the_atoms_per_formula_unit": null}, "structure": {"cell": {"a": 3.391, "c": 10.036}, "sites": [["Sc", "1a", 0, 0, 0], ["Sc", "2g", 0, 0, 0.3071], ["Mg", "1d", 0.5, 0.5, 0.5], ["Pt", "2h", 0.5, 0.5, 0.1595]], "relaxed_in": "r²SCAN", "starting_structure": "a calculated one from the Alexandria database"}, "ground_state": {"method": "r²SCAN", "program": "our DFT code", "energy_above_hull_meV_per_atom": 90, "magnetic_order": "none"}, "notes_on_the_results": {"notes": ["The density has maxima away from the nuclei, whose 0.37 electrons per formula unit belong to no atom.", "Some are so faint that a small change of the density could remove them. Mg has +0.14 e with them and about −0.23 without, so its charge is not settled.", "The basins leave out 3% of the cell, where the density is under 0.001 electrons per bohr³ or belongs to no atom.", "The remaining notes are on the crystal's structure and ground state.", "Another structure of this formula, one from Alexandria in space group Pmc2_1, lies 73 meV per atom below the crystal."]}, "run_times": {"this_property": ["Our DFT code, r²SCAN single point with Bader charges (6 atoms, 768 k-points): 18 s on 4 vCPUs (Intel Xeon)."]}}